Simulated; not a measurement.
{"formula": "CsFeMo2O8", "space_group": "P-3m1", "property": "refractive index and optical absorption", "method": {"name": "r²SCAN+U by independent particles, moved to HSE06's gap, without excitons, local fields, phonons or spin–orbit coupling", "program": "dft", "known_error": "We have no test on magnets, and in our tests on 54 other crystals with direct gaps over 1.2 eV, it missed the refractive index measured below the gap by 3% on average."}, "notes": ["In a magnet one shift for all transitions is crude, and those within an ion's own shell, which colour many such crystals, are missing.", "The onsets share the error of HSE06's gap. In our tests on 44 magnetic insulators of 3d metals, HSE06 missed the measured gap, mostly an edge of absorption, by 0.7 eV on average, and was usually too wide.", "The remaining notes are on the crystal's structure and ground state.", "In our tests on oxides, the gap in r²SCAN with a U missed measured ones by 0.5 eV on average, and was about as often too wide as too narrow.", "r²SCAN+U can choose the wrong magnetic order, or give one to a crystal that really has none."], "caution": "Some of these results are doubtful; see the notes after them.", "values": {"refractive_index_at_long_wavelengths": 1.87, "electronic_permittivity": 3.5, "refractive_index_at_589_nm": 1.93, "birefringence_at_long_wavelengths": 0.009, "birefringence_at_589_nm": 0.005, "abbe_number": 21, "onset_of_direct_absorption_at_1_per_μm_eV": 4.06, "onset_above_band_gap_eV": 0.18, "onset_of_direct_absorption_at_10_per_μm_eV": 4.34, "direct_absorption_at_589_nm_per_μm": 0, "efficiency_of_an_ideal_solar_cell_0.5_μm_thick_by_direct_absorption_percent": 0.0}, "structure": {"cell": {"a": 5.726, "c": 8.026}, "sites": [["Cs", "1a", 0, 0, 0], ["Fe", "1b", 0, 0, 0.5], ["Mo", "2d", "1/3", "2/3", 0.2856], ["O", "2d", "1/3", "2/3", 0.0708], ["O", "6i", 0.1626, 0.8374, 0.3535]], "relaxed_in": "r²SCAN+U (U = 2.5 eV on Fe and 2.7 eV on Mo)", "starting_structure": "a calculated one from the Materials Project"}, "ground_state": {"method": "r²SCAN+U", "program": "dft", "energy_above_hull_meV_per_atom": 0, "magnetic_order": "antiferromagnetic", "kind_of_order_is_decided_in_this_method": false}, "notes_on_the_results": {"notes": ["Every transition is moved up by 0.96 eV, which makes the least direct gap 3.90 eV, as in HSE06. The band gap in HSE06 is 3.87 eV, and without phonons nothing is absorbed between the two.", "The transition across r²SCAN+U's least direct gap is forbidden or nearly so: its Kane energy 2|p|²/m is under 0.01 eV. The first transition at that point whose mean Kane energy is 1 eV or more lies 1.93 eV higher.", "Some polarisation reaches 1 per μm at 4.01 eV, and at 4.16 eV all of them do, a spread of 0.14 eV. By axis, it is first reached at 4.04 eV across c and 4.16 eV along c.", "Up to 11 eV, the mean ε₂, smoothed, has peaks of 2.8 at 4.6 eV, 4.8 at 6.2 eV, 4.4 at 8.7 eV and 3.0 at 10.4 eV.", "The order of its spins splits polarisations that the given structure makes alike, so the spread of the onsets is unsure, and the birefringence may owe something to that order.", "The remaining notes are on the crystal's structure and ground state.", "The magnetic order is undecided, since the lowest states are too close to rank with confidence.", "The gap depends on the order: in r²SCAN+U and on the same k-points, another state, with a net moment of 5.0 μB per formula unit, has a gap that is 0.20 eV narrower."]}, "run_times": {"this_property": ["HSE06 single point with band energies (24 atoms, 30 k-points, bands at 6 k-points, spin-polarised): 1.7 min on 16 vCPUs (AMD EPYC).", "r²SCAN+U single point with independent-particle optics, 2 runs (24 atoms, 144 k-points, spin-polarised): 58 s (1 k-point for the optics, 73 empty bands) and 31 min (119 empty bands) on 16 vCPUs (AMD EPYC).", "Together these used 8.9 vCPU-hours."]}}